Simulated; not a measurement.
{"formula": "DyErO2S", "space_group": "P3m1", "property": "band gap", "method": {"name": "HSE06, without phonons or spin–orbit coupling", "program": "our DFT code", "known_error": "In our tests on crystals other than halides to which it gave 4 to 6 eV, HSE06 missed 14 measured band gaps by 0.4 eV on average, nearly always too narrow, and 28 edges of absorption by as much, either way."}, "notes": ["Real 4f levels can lie within the gap, and absorb light below it.", "The remaining notes are on the crystal's structure and ground state.", "Dy and Er are calculated as trivalent, with their 4f electrons held in the core, so those moments and levels are left out. Their PAW files are pslibrary's, regenerated with an added f projector that was set by agreement with VASP."], "values": {"band_gap_eV": 4.12, "gap_type": "indirect", "valence_top_at": "A", "conduction_bottom_at": "K", "least_direct_gap_eV": 4.32, "least_direct_gap_at": "Γ"}, "structure": {"cell": {"a": 3.763, "c": 6.553}, "sites": [["Dy", "1a", 0, 0, 0], ["Er", "1b", "1/3", "2/3", 0.4333], ["O", "1a", 0, 0, 0.3481], ["O", "1b", "1/3", "2/3", 0.0903], ["S", "1c", "2/3", "1/3", 0.715]], "relaxed_in": "r²SCAN", "starting_structure": "a calculated one from the Open Quantum Materials Database"}, "ground_state": {"method": "r²SCAN", "program": "our DFT code", "energy_above_hull_meV_per_atom": 1, "band_gap_eV": 3.41, "magnetic_order_without_4f_moments": "none"}, "run_times": {"this_property": ["Our DFT code, HSE06 single point with band energies (5 atoms, 75 k-points, bands at 3 k-points): 22 s on 16 vCPUs (Intel Xeon)."]}}